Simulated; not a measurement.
{"formula": "BaSrNiGe", "space_group": "R3m", "property": "band gap", "method": {"name": "HSE06, without phonons or spin–orbit coupling", "program": "dft", "known_error": "In our tests HSE06 closed several narrow gaps, of up to 0.3 eV, and an optical one of 0.75 eV. A zero can also be false where the real crystal has a lower symmetry."}, "values": {"band_gap_eV": 0.0}, "structure": {"cell": {"a": 4.247, "c": 25.403}, "sites": [["Ba", "3a", 0, 0, 0], ["Sr", "3a", 0, 0, 0.164], ["Ni", "3a", 0, 0, 0.7511], ["Ge", "3a", 0, 0, 0.419]], "relaxed_in": "r²SCAN+rVV10", "starting_structure": "a calculated one from the Alexandria database"}, "ground_state": {"method": "r²SCAN+rVV10", "program": "dft", "energy_above_hull_meV_per_atom": 116, "band_gap_eV": 0.0, "magnetic_order": "none"}, "run_times": {"this_property": ["HSE06 single point with band energies (4 atoms, 196 k-points, bands at 9 k-points): 34 s on 16 vCPUs (AMD EPYC)."]}}